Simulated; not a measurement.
{"formula": "LiCaOCl", "space_group": "P6_3mc", "property": "electric field gradients and quadrupole couplings", "method": {"name": "r²SCAN", "program": "dft", "known_error": "In our tests on 74 crystals, 83 quadrupole couplings of various elements lay typically 10% from the measured ones, and within 25% four times in five, though small ones can be far off."}, "notes": ["The gradients are for atoms at rest. Vzz is the tensor's principal value of largest size. A coupling is the size of eQVzz/h, for the isotope's tabulated quadrupole moment Q (Stone, IAEA, INDC(NDS)-0833, 2021).", "The remaining notes are on the crystal's structure and ground state.", "The gap in r²SCAN is typically 20 to 30% too narrow, by our tests."], "values": {"sites": {"Li": {"Vzz_1e21_V_per_m2": -0.38, "asymmetry": 0.0, "isotope": "7Li", "quadrupole_coupling_size_MHz": 0.366, "highest_NQR_line_MHz": 0.183}, "Ca": {"Vzz_1e21_V_per_m2": 6.16, "asymmetry": 0.0, "isotope": "43Ca", "quadrupole_coupling_size_MHz": 6.07, "highest_NQR_line_MHz": 1.3}, "O": {"Vzz_1e21_V_per_m2": -0.016, "asymmetry": 0.0, "isotope": "17O", "quadrupole_coupling_size_MHz": 0.0098, "highest_NQR_line_MHz": 0.0029}, "Cl": {"Vzz_1e21_V_per_m2": 0.73, "asymmetry": 0.0, "Vzz_axis": "along c", "isotope": "35Cl", "quadrupole_coupling_size_MHz": 1.43, "highest_NQR_line_MHz": 0.717}}}, "structure": {"cell": {"a": 3.693, "c": 11.598}, "sites": [["Li", "2a", 0, 0, 0], ["Ca", "2b", "1/3", "2/3", 0.2119], ["O", "2a", 0, 0, 0.1544], ["Cl", "2b", "1/3", "2/3", 0.8998]], "relaxed_in": "r²SCAN", "starting_structure": "a calculated one from the Open Quantum Materials Database"}, "ground_state": {"method": "r²SCAN", "program": "dft", "energy_above_hull_meV_per_atom": 65, "magnetic_order": "none"}, "notes_on_the_results": {"notes": ["By Löwdin's projections, Cl's p orbital along the axis of Vzz holds 1.86 electrons, and the two across it 1.89 each on average. These counts move charge from anions to cations, so they compare only between sites with like neighbours, and to about 0.03 electron. In our tests an imbalance of under 0.2 electron followed the gradient poorly."]}, "run_times": {"this_property": ["r²SCAN single point with electric field gradients (8 atoms, 400 k-points): 16 s on 4 vCPUs (Intel Xeon).", "r²SCAN single point (8 atoms, 400 k-points): 14 s on 4 vCPUs (Intel Xeon).", "Together these used 2.0 vCPU-minutes."]}}